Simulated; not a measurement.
{"formula": "WCl4", "space_group": "C2/m", "property": "magnetic order and moments", "units": {"net spin moment": "μB per formula unit", "spin moment of W": "μB"}, "notes": ["An atom's calculated moment is the spin within a sphere whose radius is about 0.4 of its shortest bond. That isn't what is measured: in an ionic crystal it leaves out part of the ion's spin, a tenth in one test. So no difference from a measured moment is worked out.", "A ground state's magnetic order is among collinear orders.", "A ground state's net spin moment is of the spins alone.", "A ground state's spin moment of W is of the spin within an atomic sphere.", "A hybrid's magnetic order is among a few collinear orders from r²SCAN's search.", "The starting structure is a calculated one from the Materials Project, with 10 atoms in the primitive cell.", "The ground states with a U are in r²SCAN+U+rVV10 (U = 3 eV on W) and PBE+U (U = 6.2 eV on W).", "Each ground state has the lowest of a few collinear magnetic orders, which needn't be the real crystal's.", "A method without structure_from relaxed the crystal itself. Its time sums all of its runs on this crystal, with any search of magnetic orders. A method with structure_from starts from that ground state, whose runs its time leaves out, and so does one with relaxed_again_from, which then relaxes the crystal by its own method. Runs on elements and free atoms, which many crystals share, are mostly left out too. Machines differ, so like runs' times can differ severalfold. K-points are counted before symmetry."], "caution": "Some of these results are doubtful; see the notes after them.", "calculated": {"the local density approximation": [{"method": "LDA", "program": "our DFT code", "values": {"magnetic order": "none", "net spin moment": 0.0, "spin moment of W": 0.0}, "vCPU_hours": 0.36, "longest_run": "Our DFT code, LDA single point (20 atoms, 48 k-points, spin-polarised, light settings): 18 s on 4 vCPUs (AMD EPYC)"}], "GGAs": [{"method": "AM05", "program": "VASP 6.6.1", "caution": "Some of these results are doubtful; see the notes after them.", "values": {"magnetic order": "none", "net spin moment": 0.0, "spin moment of W": 0.0}}, {"method": "BLYP", "program": "our DFT code", "caution": "Some of these results are doubtful; see the notes after them.", "values": {"magnetic order": "none", "net spin moment": 0.0, "spin moment of W": 0.0}, "vCPU_hours": 0.68, "longest_run": "Our DFT code, BLYP relaxation (10 atoms, 100 k-points, 29 steps): 1.8 min on 16 vCPUs (Intel Xeon)"}, {"method": "PBE", "program": "VASP 6.6.1", "values": {"magnetic order": "none", "net spin moment": 0.0, "spin moment of W": 0.0}}, {"method": "PBE", "program": "our DFT code", "values": {"magnetic order": "none", "net spin moment": 0.0, "spin moment of W": 0.0}, "vCPU_hours": 0.21, "longest_run": "Our DFT code, PBE relaxation (10 atoms, 100 k-points, 10 steps): 17 s on 16 vCPUs (AMD EPYC)"}, {"method": "PBEsol", "program": "our DFT code", "values": {"magnetic order": "none", "net spin moment": 0.0, "spin moment of W": 0.0}, "vCPU_hours": 0.22, "longest_run": "Our DFT code, PBEsol relaxation (10 atoms, 100 k-points, 12 steps): 17 s on 16 vCPUs (AMD EPYC)"}, {"method": "PBEsol", "program": "VASP 6.6.1", "values": {"magnetic order": "none", "net spin moment": 0.0, "spin moment of W": 0.0}}, {"method": "revPBE", "program": "our DFT code", "caution": "Some of these results are doubtful; see the notes after them.", "values": {"magnetic order": "none", "net spin moment": 0.0, "spin moment of W": 0.0}, "vCPU_hours": 0.29, "longest_run": "Our DFT code, revPBE relaxation (10 atoms, 100 k-points, 15 steps): 23 s on 16 vCPUs (AMD EPYC)"}, {"method": "RPBE", "program": "our DFT code", "caution": "Some of these results are doubtful; see the notes after them.", "values": {"magnetic order": "none", "net spin moment": 0.0, "spin moment of W": 0.0}, "vCPU_hours": 0.33, "longest_run": "Our DFT code, RPBE relaxation (10 atoms, 100 k-points, 13 steps): 39 s on 16 vCPUs (AMD EPYC)"}], "GGAs with dispersion forces": [{"method": "BEEF-vdW", "program": "VASP 6.6.1", "values": {"magnetic order": "none", "net spin moment": 0.0, "spin moment of W": 0.0}}, {"method": "optB86b-vdW", "program": "VASP 6.6.1", "values": {"magnetic order": "none", "net spin moment": 0.0, "spin moment of W": 0.0}}, {"method": "optB88-vdW", "program": "VASP 6.6.1", "values": {"magnetic order": "none", "net spin moment": 0.0, "spin moment of W": 0.0}}, {"method": "PBE+D3", "program": "our DFT code", "values": {"magnetic order": "none", "net spin moment": 0.0, "spin moment of W": 0.0}, "vCPU_hours": 0.36, "longest_run": "Our DFT code, PBE+D3 relaxation (10 atoms, 100 k-points, 8 steps): 15 s on 16 vCPUs (AMD EPYC)"}, {"method": "rev-vdW-DF2", "program": "VASP 6.6.1", "values": {"magnetic order": "none", "net spin moment": 0.0, "spin moment of W": 0.0}}, {"method": "revPBE+D3", "program": "our DFT code", "values": {"magnetic order": "none", "net spin moment": 0.0, "spin moment of W": 0.0}, "vCPU_hours": 0.38, "longest_run": "Our DFT code, revPBE+D3 relaxation (10 atoms, 100 k-points, 8 steps): 15 s on 16 vCPUs (AMD EPYC)"}, {"method": "rVV10", "program": "VASP 6.6.1", "values": {"magnetic order": "none", "net spin moment": 0.0, "spin moment of W": 0.0}}, {"method": "vdW-DF-cx", "program": "VASP 6.6.1", "values": {"magnetic order": "none", "net spin moment": 0.0, "spin moment of W": 0.0}}, {"method": "vdW-DF2", "program": "VASP 6.6.1", "values": {"magnetic order": "none", "net spin moment": 0.0, "spin moment of W": 0.0}}, {"method": "vdW-DF3-opt2", "program": "VASP 6.6.1", "values": {"magnetic order": "none", "net spin moment": 0.0, "spin moment of W": 0.0}}], "meta-GGAs": [{"method": "LAK", "program": "VASP 6.6.1", "qualified_as": {"net spin moment": "in its own antiferromagnetic order"}, "values": {"magnetic order": "antiferromagnetic", "net spin moment": 0.0, "spin moment of W": 0.6}}, {"method": "MS2", "program": "VASP 6.6.1", "values": {"magnetic order": "none", "net spin moment": 0.0, "spin moment of W": 0.0}}, {"method": "revTPSS", "program": "VASP 6.6.1", "caution": "Some of these results are doubtful; see the notes after them.", "values": {"magnetic order": "none", "net spin moment": 0.0, "spin moment of W": 0.0}}, {"method": "r²SCAN", "program": "our DFT code", "values": {"magnetic order": "none", "net spin moment": 0.0, "spin moment of W": 0.0}, "vCPU_hours": 0.38, "longest_run": "Our DFT code, r²SCAN relaxation (10 atoms, 100 k-points, 11 steps): 35 s on 16 vCPUs (AMD EPYC)"}, {"method": "r²SCAN", "program": "VASP 6.6.1", "values": {"magnetic order": "none", "net spin moment": 0.0, "spin moment of W": 0.0}}, {"method": "r²SCAN", "program": "ABINIT 10.8.3", "values": {"magnetic order": "none", "net spin moment": 0.0, "spin moment of W": 0.0}}, {"method": "r²SCAN+D3", "program": "our DFT code", "values": {"magnetic order": "none", "net spin moment": 0.0, "spin moment of W": 0.0}, "vCPU_hours": 0.27, "longest_run": "Our DFT code, r²SCAN+D3 relaxation (10 atoms, 100 k-points, 7 steps): 24 s on 16 vCPUs (Intel Xeon)"}, {"method": "r²SCAN+D4", "program": "our DFT code", "values": {"magnetic order": "none", "net spin moment": 0.0, "spin moment of W": 0.0}, "vCPU_hours": 0.25, "longest_run": "Our DFT code, r²SCAN+D4 single point (10 atoms, 6×6×6 k-mesh): 20 s on 4 vCPUs (AMD EPYC)"}, {"method": "r²SCAN+rVV10", "program": "our DFT code", "values": {"magnetic order": "none", "net spin moment": 0.0, "spin moment of W": 0.0}, "vCPU_hours": 0.42, "longest_run": "Our DFT code, r²SCAN+rVV10 relaxation (10 atoms, 100 k-points, 8 steps): 33 s on 16 vCPUs (AMD EPYC)"}, {"method": "r²SCAN-L", "program": "VASP 6.6.1", "values": {"magnetic order": "none", "net spin moment": 0.0, "spin moment of W": 0.0}}, {"method": "SCAN", "program": "VASP 6.6.1", "values": {"magnetic order": "none", "net spin moment": 0.0, "spin moment of W": 0.0}}], "functionals with a Hubbard U": [{"method": "PBE+U", "program": "our DFT code", "qualified_as": {"magnetic order": "undecided"}, "caution": "Some of these results are doubtful; see the notes after them.", "values": {"magnetic order": "ferromagnetic", "net spin moment": 2.0, "spin moment of W": 1.35}, "vCPU_hours": 2.8, "longest_run": "Our DFT code, PBE+U relaxation (10 atoms, 100 k-points, spin-polarised, 14 steps): 98 s on 16 vCPUs (Intel Xeon)", "notes_on_the_results": {"notes": ["Its relaxed structure has space group Cmmm."]}}, {"method": "r²SCAN+U+rVV10", "program": "our DFT code", "qualified_as": {"net spin moment": "in its own antiferromagnetic order"}, "values": {"magnetic order": "antiferromagnetic", "net spin moment": 0.0, "spin moment of W": 1.21}, "vCPU_hours": 8.7, "longest_run": "Our DFT code, r²SCAN+U+rVV10 search for the lowest filling of the orbitals (20 atoms, 8 k-points, spin-polarised, light settings): 5.8 min on 4 vCPUs (AMD EPYC)", "notes_on_the_results": {"notes": ["Its relaxed structure has space group P-1."]}}], "hybrid functionals": [{"method": "B3LYP", "program": "our DFT code", "caution": "Some of these results are doubtful; see the notes after them.", "values": {"magnetic order": "none", "net spin moment": 0.0, "spin moment of W": 0.0}, "vCPU_hours": 4.9, "longest_run": "Our DFT code, B3LYP relaxation (10 atoms, 45 k-points, 21 steps): 8.6 min on 16 vCPUs (AMD EPYC)"}, {"method": "HSE06", "program": "our DFT code", "values": {"magnetic order": "none", "net spin moment": 0.0, "spin moment of W": 0.0}, "vCPU_hours": 2.7, "longest_run": "Our DFT code, HSE06 single point (10 atoms, 45 k-points): 2.4 min on 16 vCPUs (AMD EPYC)"}, {"method": "HSE06+D3", "program": "our DFT code", "values": {"magnetic order": "none", "net spin moment": 0.0, "spin moment of W": 0.0}, "vCPU_hours": 2.5, "longest_run": "Our DFT code, HSE06+D3 single point (10 atoms, 45 k-points, spin-polarised): 3.0 min on 16 vCPUs (AMD EPYC)"}, {"method": "HSEsol", "program": "our DFT code", "values": {"magnetic order": "none", "net spin moment": 0.0, "spin moment of W": 0.0}, "vCPU_hours": 8.2, "longest_run": "Our DFT code, HSEsol relaxation (10 atoms, 45 k-points, 14 steps): 13 min on 16 vCPUs (AMD EPYC)"}, {"method": "PBE0", "program": "our DFT code", "values": {"magnetic order": "none", "net spin moment": 0.0, "spin moment of W": 0.0}, "vCPU_hours": 3.1, "longest_run": "Our DFT code, PBE0 single point (10 atoms, 45 k-points, spin-polarised): 2.6 min on 16 vCPUs (AMD EPYC)"}, {"method": "r²SCAN0", "program": "our DFT code", "values": {"magnetic order": "none", "net spin moment": 0.0, "spin moment of W": 0.0}, "vCPU_hours": 3.0, "longest_run": "Our DFT code, r²SCAN0 single point (10 atoms, 45 k-points, spin-polarised): 3.5 min on 16 vCPUs (AMD EPYC)"}, {"method": "r²SCANh", "program": "our DFT code", "values": {"magnetic order": "none", "net spin moment": 0.0, "spin moment of W": 0.0}, "vCPU_hours": 3.1, "longest_run": "Our DFT code, r²SCANh single point (10 atoms, 45 k-points, spin-polarised): 3.5 min on 16 vCPUs (Intel Xeon)"}]}, "without_a_value": [{"methods": ["OFR2 in VASP"], "why": "Our set-up doesn't run it."}], "notes_on_the_results": {"notes_on_several_methods": [{"methods": ["AM05", "BLYP", "PBE in VASP 6.6.1", "B3LYP", "PBE0"], "note": "Its relaxed structure has space group Immm, to within 0.1 Å."}, {"methods": ["AM05", "BLYP", "revPBE", "RPBE", "revTPSS", "PBE+U", "B3LYP"], "note": "Its layers, chains or molecules are all but unbound in this functional, so its volume probably depends on where the relaxation stopped."}, {"methods": ["PBE in our DFT code", "revPBE", "RPBE", "revTPSS", "HSE06"], "note": "Its relaxed structure has space group Immm."}]}}